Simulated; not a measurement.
{"material": "amorphous SiO₂/largely crystalline HfO₂ with an oxide layer of 75% Te and 25% Dy", "family": "dipole layers between amorphous silica and largely crystalline hafnia", "design": {"dopant": "Te", "codopant": "Dy", "share": 25}, "added_cations_1e14_per_cm2": {"Dy": 1.81, "Te": 5.44}, "method": "Learned potentials made this structure. NEP89 quenched the two films, and PET-MAD relaxed them, and then, with every mass set to 25 u, melted the middle of the stack at 5000 K, held it at 3200 K for 4.5 ps, cooled it to 1400 K in 9 ps and then to 100 K, and relaxed it. r²SCAN in our DFT code at 500 eV (PAW, Γ point, dipole correction) then relaxed it for up to 12 steps, towards 0.12 eV/Å. Atoms tagged 0 stayed where the potentials put them, and those tagged 2 moved as one body. The undoped stacks' and crystalline oxides' values were calculated beforehand in our DFT code, with the same PAW files. A threshold shift is the vacuum step of a blank, which is the same stack with a layer of HfO₂, less this stack's. The learned potential is poor for open 4f shells, so it melted Y in place of Dy, and only the DFT relaxation tells the two apart. There Dy is trivalent, with its 4f electrons held in the core, so their levels are left out of the gap.", "check_against_measurements": "This method missed its check: for six elements, differences between mean shifts were 0.32 V off, where 0.25 was allowed and predicting no change gives 0.44. That supports a large change's direction, and not its size. The other quantities are unchecked. Measured with Dy alone, in other stacks: about −0.25 V from a 1 nm cap, of which an unknown share reached the interface (Van Elshocht et al., Journal of Vacuum Science and Technology B 27, 209, 2009). No measured shift was compared for Te.", "limits": "There is no silicon channel, gate metal or fixed charge, and the layer was put at the interface by hand. The potentials have no explicit long-range electrostatics. PET-MAD's energies favour large dipoles more than r²SCAN's do, so it probably exaggerates differences between layers. The slab's free faces can set its gap. The melt's height is fixed by an assumed volume for each oxide, which the added thickness mostly repeats.", "note": "This is one small glass. Its step scatters from glass to glass by 0.6 to 1.2 V, depending on the layer, so only the mean of many is a prediction. A state's shares are as our DFT code divides it among the atoms, and another division would give other shares.", "caution": "Some of these results are doubtful; see the notes after them.", "zero_of_the_shifts": "The blank only adds HfO₂ to HfO₂, which should shift nothing, yet its vacuum step lies 0.26 ± 0.05 V from that of the stack with no layer, for an unknown cause. So the zero of these shifts is unsure by about that much, and those from the blank were mostly more negative than the measured ones.", "threshold_shift_of_all_cells_V": {"mean": -0.775, "standard_error": 0.076, "cells": 127, "mean_from_the_stack_with_no_layer": -0.503}, "r2SCAN": {"vacuum_step_hafnia_less_silica_eV": -1.716, "slab_gap_eV": 3.534, "highest_filled_state_shares": {"O": 0.72, "Si": 0.02, "Hf": 0.01, "Te": 0.25, "Dy": 0.0}, "lowest_empty_state_shares": {"O": 0.42, "Si": 0.0, "Hf": 0.45, "Te": 0.13, "Dy": 0.01}, "threshold_shift_V": -0.114, "largest_force_left_eV_per_angstrom": 0.072, "dopants": {"Dy": {"effective_coordination_number": 5.76, "oxygen_bond_angstrom": 2.292, "share_of_its_oxygens_on_Si": 0.08, "share_of_its_oxygens_on_Hf": 0.5}, "Te": {"effective_coordination_number": 3.64, "oxygen_bond_angstrom": 1.962, "share_of_its_oxygens_on_Si": 0.27, "share_of_its_oxygens_on_Hf": 0.45}}, "Si_O_Si_bridges": 44, "oxygens_on_one_Si": 8, "O_O_bonds": 0}, "structure_from_the_learned_potentials": {"cell_angstrom": [10.5, 10.5, 30.0], "elements": "O O Si O O Si O O O O Si Si O Si O O Si Si Si O Si O O O Si Si O O O O Si Si O O O O Si O O O O O Si O Si Si O Si O O O O Si O O O O O O O O Si O Si Si Si O O Si O O O O O Hf O O O O O O Hf Hf Hf Hf O Hf Hf O O O O O O O Hf O Hf O O O O O O Hf O Hf Hf O O Hf O Hf O O O O O Hf Hf Hf O O Hf O O O Hf O O O Hf Hf O O Hf O O O O Hf Hf O O O O O O O O O Te Te O Te O Te O O O Dy Te O O O Dy Te", "tags": "10011100110111100111001010010100011010000001010000110001011001111111010121122121211112211111222221211221122211222122111111112222111221221211222211111111111111111111111", "positions_angstrom": [[6.536, 3.588, 10.991], [4.109, 6.675, 7.473], [1.584, 4.051, 7.996], [1.304, 0.781, 12.498], [4.807, 0.368, 14.844], [1.262, 5.506, 10.703], [2.352, 7.379, 5.72], [8.678, 5.124, 7.614], [2.721, 1.393, 10.152], [8.785, 3.429, 9.676], [1.629, 8.667, 6.441], [7.147, 2.665, 12.192], [10.445, 4.697, 11.217], [1.762, 8.466, 9.678], [4.04, 7.491, 12.433], [1.655, 8.47, 8.067], [7.398, 9.168, 8.53], [1.267, 4.28, 16.599], [6.468, 10.44, 10.856], [5.345, 4.618, 15.934], [3.836, 0.393, 6.298], [2.869, 3.189, 7.528], [4.05, 5.397, 13.859], [0.127, 3.354, 7.832], [3.754, 5.899, 12.359], [7.943, 5.652, 6.25], [7.91, 9.407, 5.43], [1.058, 9.834, 10.267], [6.96, 10.434, 7.609], [1.069, 7.059, 10.196], [5.672, 6.67, 7.893], [6.789, 10.482, 5.988], [5.194, 10.15, 5.748], [3.34, 8.482, 10.133], [0.232, 3.822, 15.412], [5.534, 3.272, 6.655], [1.351, 0.843, 10.861], [0.074, 8.82, 5.953], [6.182, 8.06, 8.589], [6.534, 6.389, 6.562], [7.602, 4.289, 5.377], [2.514, 9.981, 6.046], [3.943, 3.288, 6.299], [5.341, 0.675, 9.984], [9.007, 8.393, 6.155], [4.224, 8.772, 11.48], [3.984, 0.674, 7.904], [2.973, 6.073, 6.467], [8.116, 2.613, 7.28], [3.692, 1.853, 5.544], [0.222, 1.992, 10.574], [1.84, 4.52, 9.544], [9.042, 3.619, 8.128], [3.614, 4.779, 5.645], [7.008, 1.477, 5.344], [4.596, 5.22, 11.149], [8.846, 6.849, 5.602], [2.215, 5.576, 11.999], [6.973, 1.048, 11.919], [8.65, 8.45, 7.754], [5.913, 5.393, 8.861], [4.126, 1.495, 9.326], [5.825, 9.035, 11.379], [9.756, 3.244, 10.956], [3.998, 5.495, 15.502], [5.419, 4.326, 10.066], [6.678, 2.493, 20.798], [4.6, 3.074, 9.407], [7.038, 2.917, 6.114], [7.707, 9.851, 9.957], [1.665, 5.462, 7.218], [6.568, 3.078, 13.627], [0.461, 6.004, 24.65], [9.23, 2.409, 20.891], [2.653, 1.229, 17.233], [8.101, 7.745, 22.641], [5.381, 0.75, 22.836], [9.152, 2.377, 17.258], [8.146, 2.493, 24.595], [3.936, 9.538, 20.974], [0.456, 2.504, 24.655], [5.222, 9.546, 19.246], [2.557, 7.81, 20.501], [10.453, 6.148, 19.19], [2.677, 4.183, 20.573], [0.454, 9.507, 24.656], [6.854, 4.245, 24.222], [7.866, 7.775, 20.539], [9.243, 9.446, 20.95], [3.969, 7.824, 19.08], [3.841, 0.76, 19.059], [9.198, 6.08, 20.966], [8.102, 4.242, 22.637], [8.146, 9.49, 24.601], [5.381, 4.25, 22.832], [1.603, 7.755, 24.227], [0.131, 0.752, 22.839], [2.527, 0.775, 20.569], [2.851, 7.761, 22.64], [3.985, 2.47, 21.001], [9.082, 0.615, 18.996], [8.101, 0.742, 22.643], [5.381, 7.753, 22.834], [6.46, 0.815, 18.886], [5.239, 2.596, 19.201], [0.129, 7.754, 22.84], [4.266, 2.5, 23.122], [6.852, 7.745, 24.225], [4.426, 2.241, 17.129], [1.492, 5.844, 20.473], [1.601, 0.755, 24.23], [8.151, 5.989, 24.596], [9.517, 2.499, 23.124], [5.589, 9.616, 17.19], [5.705, 2.498, 24.65], [2.897, 9.506, 24.6], [1.399, 3.01, 17.657], [1.419, 2.602, 20.418], [7.887, 4.193, 20.471], [10.474, 9.465, 19.219], [10.309, 2.368, 19.016], [9.15, 7.764, 18.938], [6.679, 5.966, 20.677], [7.766, 0.78, 20.574], [2.852, 4.253, 22.636], [2.902, 6.005, 24.591], [2.899, 2.508, 24.598], [9.519, 5.999, 23.123], [6.859, 2.23, 16.142], [6.582, 4.09, 18.899], [4.025, 6.047, 20.926], [9.515, 9.502, 23.127], [6.85, 0.745, 24.227], [6.676, 9.531, 20.722], [5.708, 5.998, 24.646], [4.269, 6.002, 23.118], [1.176, 7.843, 18.988], [0.131, 4.25, 22.838], [2.002, 1.41, 15.381], [1.41, 9.577, 20.749], [1.606, 4.252, 24.225], [4.264, 9.502, 23.125], [5.704, 9.498, 24.653], [2.852, 0.759, 22.643], [9.188, 1.374, 14.876], [6.439, 7.767, 19.009], [0.668, 5.531, 17.421], [3.002, 9.736, 16.9], [3.734, 10.193, 12.039], [9.51, 4.274, 19.167], [1.198, 0.668, 18.742], [4.367, 9.038, 15.78], [8.905, 3.115, 15.514], [4.02, 6.906, 16.242], [3.272, 0.746, 13.597], [2.506, 9.642, 14.25], [5.267, 6.166, 19.256], [8.775, 2.923, 12.203], [10.083, 9.572, 17.01], [3.849, 4.118, 19.033], [0.429, 0.068, 14.448], [9.34, 8.074, 16.02], [7.759, 9.02, 15.8], [2.688, 4.605, 15.912], [10.151, 8.54, 14.415], [7.729, 0.38, 17.011], [5.272, 2.77, 15.293]]}, "structure_after_r2SCAN": {"cell_angstrom": [10.5, 10.5, 30.0], "elements": "O O Si O O Si O O O O Si Si O Si O O Si Si Si O Si O O O Si Si O O O O Si Si O O O O Si O O O O O Si O Si Si O Si O O O O Si O O O O O O O O Si O Si Si Si O O Si O O O O O Hf O O O O O O Hf Hf Hf Hf O Hf Hf O O O O O O O Hf O Hf O O O O O O Hf O Hf Hf O O Hf O Hf O O O O O Hf Hf Hf O O Hf O O O Hf O O O Hf Hf O O Hf O O O O Hf Hf O O O O O O O O O Te Te O Te O Te O O O Dy Te O O O Dy Te", "tags": "10011100110111100111001010010100011010000001010000110001011001111111010121122121211112211111222221211221122211222122111111112222111221221211222211111111111111111111111", "positions_angstrom": [[6.554, 3.532, 10.969], [4.109, 6.675, 7.473], [1.584, 4.051, 7.996], [1.309, 0.657, 12.484], [4.805, 0.06, 14.749], [1.266, 5.471, 10.71], [2.352, 7.379, 5.72], [8.678, 5.124, 7.614], [2.742, 1.369, 10.163], [8.807, 3.402, 9.676], [1.629, 8.667, 6.441], [7.162, 2.608, 12.165], [10.464, 4.643, 11.234], [1.776, 8.4, 9.67], [4.122, 7.389, 12.426], [1.655, 8.47, 8.067], [7.398, 9.168, 8.53], [1.326, 3.953, 16.489], [6.47, 10.391, 10.856], [5.4, 4.346, 15.862], [3.836, 0.393, 6.298], [2.869, 3.189, 7.528], [4.096, 5.246, 13.82], [0.127, 3.354, 7.832], [3.781, 5.811, 12.347], [7.943, 5.652, 6.25], [7.91, 9.407, 5.43], [1.098, 9.78, 10.254], [6.96, 10.434, 7.609], [1.046, 7.016, 10.19], [5.672, 6.67, 7.893], [6.789, 10.482, 5.988], [5.194, 10.15, 5.748], [3.358, 8.331, 10.106], [0.326, 3.47, 15.284], [5.534, 3.272, 6.655], [1.376, 0.785, 10.852], [0.074, 8.82, 5.953], [6.182, 8.06, 8.589], [6.534, 6.389, 6.562], [7.602, 4.289, 5.377], [2.514, 9.981, 6.046], [3.943, 3.288, 6.299], [5.351, 0.637, 9.987], [9.007, 8.393, 6.155], [4.253, 8.652, 11.438], [3.984, 0.674, 7.904], [2.973, 6.073, 6.467], [8.116, 2.613, 7.28], [3.692, 1.853, 5.544], [0.246, 1.939, 10.574], [1.85, 4.5, 9.544], [9.042, 3.619, 8.128], [3.614, 4.779, 5.645], [7.008, 1.477, 5.344], [4.6, 5.138, 11.13], [8.846, 6.849, 5.602], [2.23, 5.55, 11.999], [6.966, 0.988, 11.934], [8.65, 8.45, 7.754], [5.913, 5.393, 8.861], [4.143, 1.467, 9.33], [5.846, 8.97, 11.354], [9.78, 3.193, 10.95], [4.049, 5.241, 15.458], [5.443, 4.287, 10.041], [6.718, 2.134, 20.701], [4.628, 3.039, 9.373], [7.038, 2.917, 6.114], [7.723, 9.84, 9.956], [1.665, 5.462, 7.218], [6.598, 3.015, 13.612], [0.493, 5.649, 24.518], [9.275, 2.044, 20.759], [2.711, 0.887, 17.124], [8.134, 7.39, 22.51], [5.413, 0.395, 22.705], [9.234, 2.052, 17.12], [8.178, 2.138, 24.464], [3.978, 9.189, 20.845], [0.488, 2.149, 24.524], [5.275, 9.214, 19.116], [2.596, 7.455, 20.37], [10.498, 5.796, 19.063], [2.725, 3.814, 20.442], [0.486, 9.152, 24.525], [6.886, 3.89, 24.091], [7.906, 7.421, 20.406], [9.284, 9.089, 20.817], [4.02, 7.476, 18.968], [3.898, 0.412, 18.941], [9.235, 5.731, 20.838], [8.134, 3.888, 22.506], [8.178, 9.135, 24.47], [5.413, 3.895, 22.701], [1.636, 7.4, 24.096], [0.163, 0.397, 22.708], [2.573, 0.418, 20.442], [2.884, 7.406, 22.509], [4.027, 2.114, 20.882], [9.131, 0.261, 18.85], [8.134, 0.387, 22.512], [5.413, 7.398, 22.703], [6.52, 0.468, 18.756], [5.304, 2.249, 19.076], [0.161, 7.4, 22.709], [4.298, 2.146, 22.99], [6.884, 7.39, 24.094], [4.476, 1.924, 17.016], [1.546, 5.478, 20.328], [1.634, 0.4, 24.099], [8.183, 5.634, 24.464], [9.549, 2.144, 22.993], [5.656, 9.275, 17.055], [5.737, 2.143, 24.518], [2.929, 9.151, 24.469], [1.467, 2.701, 17.565], [1.469, 2.239, 20.289], [7.932, 3.833, 20.331], [10.514, 9.11, 19.074], [10.363, 2.015, 18.882], [9.188, 7.399, 18.809], [6.711, 5.603, 20.521], [7.817, 0.432, 20.438], [2.884, 3.898, 22.505], [2.934, 5.65, 24.46], [2.931, 2.153, 24.467], [9.551, 5.644, 22.992], [6.905, 1.931, 16.013], [6.676, 3.686, 18.752], [4.078, 5.702, 20.786], [9.547, 9.147, 22.996], [6.882, 0.39, 24.096], [6.717, 9.189, 20.598], [5.74, 5.644, 24.515], [4.301, 5.647, 22.987], [1.219, 7.488, 18.866], [0.163, 3.895, 22.707], [1.996, 1.071, 15.314], [1.451, 9.226, 20.612], [1.638, 3.897, 24.094], [4.296, 9.147, 22.994], [5.736, 9.143, 24.522], [2.884, 0.404, 22.512], [9.24, 1.073, 14.751], [6.473, 7.43, 18.89], [0.673, 5.197, 17.281], [3.09, 9.405, 16.766], [3.713, 10.072, 11.947], [9.577, 3.916, 19.061], [1.252, 0.315, 18.601], [4.442, 8.717, 15.645], [9.001, 2.806, 15.391], [4.075, 6.624, 16.241], [3.278, 0.529, 13.557], [2.516, 9.386, 14.097], [5.299, 5.837, 19.1], [8.789, 2.858, 12.19], [10.091, 9.197, 16.884], [3.92, 3.765, 18.922], [0.448, -0.29, 14.323], [9.322, 7.74, 15.862], [7.822, 8.778, 15.569], [2.754, 4.316, 15.837], [10.238, 8.155, 14.319], [7.779, 0.082, 16.86], [5.331, 2.532, 15.204]]}, "notes_on_the_results": {"known_limit": "Where our DFT code holds a lanthanide's 4f shell in the core, it uses pslibrary's PAW files with an added f projector. That projector was set by agreement with VASP, so a repeat in VASP isn't wholly independent. "}, "run_times": ["melt and quench of 2 cells with the learned potential PET-MAD, 64 runs (167 atoms): 2,079 to 9,464 s each on 4 vCPUs (AMD EPYC, Intel Xeon).", "r²SCAN relaxation in our DFT code, 127 runs (167 atoms): 166 to 764 s each on 16 vCPUs (AMD EPYC, Intel Xeon).", "HSE06 single point in our DFT code, 4 runs (167 atoms): 463 to 773 s each on 16 vCPUs (AMD EPYC)."]}